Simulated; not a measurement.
{"formula": "Ge4Se3S", "space_group": "P-1", "property": "point defect", "of": {"defect": "Se on S's site"}, "method": {"name": "r²SCAN+rVV10 supercell at one k-point, searched from several starting structures in PBEsol, corrected for its size, and set against HSE06's band edges, with the energies of the states that are stable or nearly so from a larger supercell of 144 atoms", "program": "VASP 6.6.1, with our DFT code for the band edges and the permittivity, and pydefect 0.10.1 for the correction", "known_error": "This sort of defect wasn't checked systematically, but donors' levels deeper than 0.1 eV were 0.4 eV from measured ones on average, and anion vacancies' 0.6 eV; formation energies were 0.5 eV off for Schottky and Frenkel pairs, nearly all in halides, and a like calculation of neutral oxygen vacancies was 0.8 eV off; those tests had no larger supercell."}, "notes": ["Charges from +2 to −2 were calculated, in a supercell of 64 atoms whose images lie 11.8 Å apart. There, at one mean-value k-point, away from Γ, VASP relaxed 23 defect structures with PBEsol, and then, with r²SCAN+rVV10, the best at each charge that the defect held. A relaxation stops, often at its first step in the second functional, once it is predicted to gain under 4 meV more in the first or 8 meV in the second, and that gain is counted. One that runs out of steps may have up to 50 meV left. The size correction (after Kumagai and Oba) uses a static permittivity of 17 to 22 by axis.", "An electron that might trap itself beside it wasn't sought. Only the nearest neighbours are listed, so longer bonds may be left out.", "The remaining notes are on the crystal's structure and ground state.", "The gap in r²SCAN+rVV10 is typically 20 to 30% too narrow, by our tests."], "caution": "Some of these results are doubtful; see the notes after them.", "values": {"host_band_gap_eV": 1.45, "stable_charges": [0], "transition_levels": [], "formation_energy_with_fermi_level_at_valence_band_top_eV": {"0": -0.02}, "formation_energy_with_fermi_level_in_mid_gap_eV": -0.02, "growth_for_these_energies": {"favours_the_defect": "most", "chemical_potentials_from_elements_at_0_K_eV": {"Se": -0.48, "S": -0.6}, "in_equilibrium_with": ["the phases into which the crystal would decompose, in its place", "solid GeSe from Alexandria"]}}, "structure": {"cell": {"a": 5.877, "b": 5.877, "c": 11.481, "alpha": 101.78, "beta": 102.24, "gamma": 100.62}, "sites": [["Ge", "2i", 0.1279, 0.2457, 0.1247], ["Ge", "2i", 0.2415, 0.6162, 0.6207], ["Ge", "2i", 0.244, 0.8698, 0.3799], ["Ge", "2i", 0.3624, 0.255, 0.8678], ["Se", "2i", 0.2074, 0.6968, 0.1511], ["Se", "2i", 0.2975, 0.8065, 0.8499], ["Se", "2i", 0.3034, 0.2988, 0.3547], ["S", "2i", 0.1889, 0.2113, 0.6501]], "relaxed_in": "r²SCAN+rVV10", "starting_structure": "an ordered model of a disordered alloy, made by putting other elements into a structure from the Materials Project or the Crystallography Open Database and relaxing it with the learned potential PET-OMat"}, "ground_state": {"method": "r²SCAN+rVV10", "program": "our DFT code", "energy_above_hull_meV_per_atom": 31, "magnetic_order": "none"}, "notes_on_the_results": {"notes": ["Aligned by the mean electrostatic potential, HSE06's valence-band top lies 0.15 eV below r²SCAN+rVV10's, and its conduction-band bottom 0.21 eV above r²SCAN+rVV10's, whose gap is 1.10 eV with the supercell's settings. Unless it is said below, a deep level stays put while those edges move, so its depth changes by that edge's shift.", "With r²SCAN+rVV10, VASP also relaxed the states that are stable or nearly so in a larger supercell, of 144 atoms whose images lie 15.6 Å apart, and corrected them likewise. That changed their energies by +0.01 eV at 0. The results include those changes, while the structures and any other state's energy are the first cell's. Counting from the valence-band top, the first cell alone gave no level in the gap.", "The defect is neutral at every Fermi level, with no level in the gap.", "At a charge of 0, it has 3 Ge at 2.57 Å, where S had 3 Ge at 2.44 Å.", "These energies put the crystal 31 meV per atom above its competing phases of other formulas, so it is taken as level with them, which narrows the chemical potentials' range or fixes them.", "When neutral it costs about nothing, so it mixes freely with the host."]}, "run_times": {"this_property": ["Our DFT code, r²SCAN single point (16 atoms, 32 k-points): 13 s on 4 vCPUs (AMD EPYC).", "Our DFT code, r²SCAN single point (16 atoms, 140 k-points): 18 s on 16 vCPUs (AMD EPYC).", "Our DFT code, r²SCAN single point with band energies, 3 runs (16 atoms): from 8 s (60 k-points, bands at 4 k-points) to 20 s (32 k-points, bands at 133 k-points) on 16 vCPUs (AMD EPYC), summing to 41 s.", "Our DFT code, r²SCAN single point with band energies (16 atoms, 32 k-points, bands at 15 k-points): 17 s on 4 vCPUs (AMD EPYC).", "Our DFT code, HSE06 single point with band energies (16 atoms, 60 k-points, bands at 9 k-points): 6.8 min on 32 vCPUs (AMD EPYC).", "Our DFT code, r²SCAN DFPT Γ-point phonons, permittivity and Born charges with their ground state (16 atoms, 84 k-points, 216-point k-mesh for the density and further k-points of its own for the field's response): 7.6 min on 16 vCPUs (AMD EPYC).", "pydefect, finite-size charge corrections, 22 runs: 2 to 3 s each on 4 vCPUs (AMD EPYC), summing to 57 s.", "Its runs, timed or not, include those on the perfect crystal, and any on an element, but not those behind its hull of competing phases."]}}